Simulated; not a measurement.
{"formula": "CaSc2O4", "space_group": "Pnma", "property": "dielectric response", "method": {"name": "r²SCAN perturbation theory, at 0 K", "program": "dft", "known_error": "In our tests against measurements, in r²SCAN, electronic permittivities under 5, in transition metals' compounds, were typically 10% off (4 crystals), and static ones from 20 to 40 were 16% off (20, mostly measured at room temperature)."}, "notes": ["The indices and the reflectance, at normal incidence, hold well below the gap and above the vibrations, and the polarisability is by Clausius and Mossotti's relation. A single permittivity is a mean over directions, and the single index and the reflectance follow from the mean electronic permittivity. The principal indices are listed lowest first, and the birefringence is their spread.", "Tensors have x along a and y in the plane of a and b, and a Born tensor is that of the atom at its site's listed position, with a row for each direction of the field. An element's sites are numbered in the structure's order.", "The listed frequencies are harmonic, at Γ and transverse, with each degenerate set given once. Stability away from Γ wasn't calculated.", "The remaining notes are on the crystal's structure and ground state.", "The gap in r²SCAN is typically 20 to 30% too narrow, by our tests."], "values": {"static_permittivity": 20.1, "electronic_permittivity": 4.22, "ionic_permittivity": 15.9, "refractive_index": 2.05, "principal_refractive_indices": [2.012, 2.061, 2.086], "birefringence": 0.074, "reflectance_below_the_gap": 0.119, "electronic_polarisability_Å3_per_formula_unit": 10.1, "static_permittivity_tensor": [[21.0, 0, 0], [0, 20.9, 0], [0, 0, 18.6]], "electronic_permittivity_tensor": [[4.05, 0, 0], [0, 4.35, 0], [0, 0, 4.25]], "born_charges_e": [{"site": "Ca", "mean": 2.47, "tensor": [[2.62, 0, 0.04], [0, 2.31, 0], [0.07, 0, 2.47]]}, {"site": "Sc1", "mean": 3.81, "tensor": [[3.35, 0, -0.15], [0, 4.0, 0], [-0.06, 0, 4.08]]}, {"site": "Sc2", "mean": 3.76, "tensor": [[3.48, 0, -0.33], [0, 4.23, 0], [-0.18, 0, 3.56]]}, {"site": "O1", "mean": -2.47, "tensor": [[-2.28, 0, -0.01], [0, -2.64, 0], [0.1, 0, -2.5]]}, {"site": "O2", "mean": -2.53, "tensor": [[-2.96, 0, -0.03], [0, -2.64, 0], [-0.09, 0, -1.99]]}, {"site": "O3", "mean": -2.46, "tensor": [[-2.3, 0, 0], [0, -2.61, 0], [-0.07, 0, -2.48]]}, {"site": "O4", "mean": -2.57, "tensor": [[-1.91, 0, 0.45], [0, -2.64, 0], [0.61, 0, -3.15]]}], "infrared_active_frequencies_cm-1": [106, 124, 137, 154, 172, 180, 213, 222, 236, 253, 266, 293, 294, 303, 313, 314, 352, 352, 357, 367, 384, 418, 433, 445, 454, 472, 563, 563, 612, 630, 657, 669], "permittivity_that_each_adds": [1.1, 0.02, 0.03, 0.23, 0.02, 0.1, 1.42, 0.92, 0.72, 0.88, 0.25, 0.06, 0.0, 5.0, 0.26, 0.02, 1.57, 1.41, 0.0, 0.28, 0.57, 0.26, 0.2, 0.19, 0.19, 0.18, 0.0, 0.0, 0.0, 0.0, 0.0, 0.02], "other_optical_frequencies_cm-1": [108, 117, 127, 131, 144, 151, 153, 162, 169, 174, 184, 188, 193, 196, 207, 241, 266, 278, 294, 303, 305, 308, 314, 322, 327, 356, 360, 364, 366, 368, 378, 380, 388, 390, 404, 427, 443, 443, 444, 444, 470, 471, 496, 503, 545, 571, 621, 671, 692], "highest_polar_longitudinal_frequency_cm-1": 716}, "structure": {"cell": {"a": 9.44, "b": 3.137, "c": 11.095}, "sites": [["Ca", "4c", 0.2443, 0.25, 0.1527], ["Sc", "4c", 0.0701, 0.25, 0.3876], ["Sc", "4c", 0.0802, 0.25, 0.893], ["O", "4c", 0.08, 0.25, 0.5756], ["O", "4c", 0.2923, 0.25, 0.828], ["O", "4c", 0.3765, 0.25, 0.524], ["O", "4c", 0.478, 0.25, 0.284]], "relaxed_in": "r²SCAN", "starting_structure": "a measured one from the Crystallography Open Database"}, "ground_state": {"method": "r²SCAN", "program": "dft", "energy_above_hull_meV_per_atom": 0, "magnetic_order": "none"}, "notes_on_the_results": {"notes": ["Of the 15.9 that the ions add to the mean permittivity, 5.00 comes from the vibration at 303 cm⁻¹ (kinetic energy 70% O and 25% Sc), 1.57 from that at 352 cm⁻¹ (53% O and 44% Sc) and 1.42 from that at 213 cm⁻¹ (42% Ca, 29% Sc and 29% O). The lowest vibration that adds 0.1 or more is at 106 cm⁻¹ (49% O, 41% Sc and 10% Ca), and adds 1.10. The polar vibrations' mean frequency, weighted by what each adds and taken over inverse squares, is 235 cm⁻¹.", "The lowest optical vibration's kinetic energy is 49% O, 41% Sc and 10% Ca, and the highest one's 84% O and 13% Sc.", "The structure's symmetry forbids piezoelectricity."]}, "run_times": {"this_property": ["r²SCAN DFPT Γ-point phonons, permittivity and Born charges with their ground state (28 atoms, 32 k-points, 192-point k-mesh for the field's response in a reduced basis): 17 min on 16 vCPUs (Intel Xeon)."]}}